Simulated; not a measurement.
{"subject": "A step of wet etching: the Si–O bond of SiF–O at a corner of the prism Si₆O₉, on the edge between its two triangles, whose other corners bear H, attacked in water by HF with H₃O⁺, with 3 further water molecules", "context": "The cluster is a free molecule that stands for one site of SiO₂, with no lattice to hold it. The etchant is met in acidified HF. Clusters and etchants are crossed systematically, so this needn't be a workable etch, and one step's rate isn't a film's etch rate.", "cluster_smiles": "F[Si:1]12O[SiH]3O[SiH]4O[SiH](O[SiH](O3)O1)O[SiH](O4)[O:2]2", "etchant_smiles": "[FH:3].[OH3+]", "numbered_atoms": "1 is the centre, 2 leaves it, and 3 or an atom like it attacks. Protons on N, O, S and halogens are free to move, so the names are of the starting forms.", "total_charge": 1, "method": {"search": "A learned potential (OrbMol-v2), with a correction for the solvent that we fitted to DFT, searched at random for the complexes, intermediates and saddles, with protons passing directly or by way of the other molecules. It kept only paths on which the named etchant breaks the named bond, though a water may bind the centre too, and which leave the cluster's other bonds whole. So an attack by another of the molecules, on another bond or on a capping group may be faster. Most of that search ran on a quicker network that we taught to copy the potential, which then refined the lowest. All structures are closed shells, so no path by way of radicals, or of the solid's own electrons and holes, was searched.", "structures_and_vibrations": "B3LYP-D4 in PySCF, in a C-PCM continuum of water with SMD's radii (but at least 2 Å for metals), then converged the lowest candidates, followed each saddle downhill to both its ends by relaxations in short steps, and gave the vibrations, by differences of its forces. Its basis is def2-SVP on H to F, and def2-TZVP on heavier atoms without the main groups' f functions, with diffuse functions on N, chalcogens and halogens. Every structure, vibration and energy here is from DFT or beyond. ", "energies": "Final energies are single points by PySCF, in the def2-TZVPD basis with density fitting, in SMD's continuum of water at 25 °C, with SMD18's radii for Br and I and at least 2 Å for each metal. Elements past Kr have def2's scalar-relativistic core potentials, and there is no other relativity, no spin–orbit coupling and no counterpoise correction. The second continuum is C-PCM, with 1.2 times the van der Waals radii (1.32 Å for H, and at least 2.4 Å for metals) and no surface tensions. The values in a vacuum are on the same structures. There most ions with two or more negative charges don't bind their last electrons, which only the basis holds in. CCSD(T) is a composite estimate of its basis limit in a vacuum, with ωB97M-V's solvation energy added: Hartree–Fock in quadruple zeta, MP2's correlation extrapolated from triple and quadruple zeta (both by PySCF), and Psi4's DLPNO-CCSD(T) less its local MP2 in triple zeta, with its normal cut-offs, but for a tight one on pairs and looser ones on triples. The bases are jun-cc-pV(n+d)Z for H, B to F and Al to Cl, cc-pwCVnZ for the d block, and aug-cc-pwCVnZ less its highest diffuse shell for the heavier p block, with core potentials from Cu on. The d block's outer cores and the heavier p block's d shells are correlated, and other cores are frozen. On 14 small reactions of ours, the local approximation was 0.014 eV (0.6% of their mean size) from canonical CCSD(T) on average, and at most 0.04 eV (3%), and bound every complex a little too weakly.", "charges_and_bond_orders": "Charges, Wiberg's bond orders (both in intrinsic atomic orbitals) and frontier levels are ωB97M-V's in SMD. Atoms are numbered by their lines in that point's own structure, and angles are in degrees.", "free_energies": "A free energy adds to each method's energy the zero-point and thermal terms of a rigid rotor and harmonic oscillator, with Grimme's free-rotor entropy for soft modes, at 1 mol/L. Each state is the lowest arrangement that was found for it, with no symmetry number or entropy of conformers, so values are for one bond. Changes of conformer and of hydrogen bonds, the moves of protons away from an intermediate's centre or within the reactants' and products' complexes, and a metal's uptake of water are all taken to be fast.", "barriers_and_rates": "The barrier is the largest rise in free energy along the path, from the separate reactants, their complex, or any intermediate that is reached before that rise's top. B3LYP-D4, with estimated thermal terms, judges which minima off the path are so reached. But where such a minimum seemed deep enough to raise the barrier, and its way in lay within about 30 kJ/mol of that top, ωB97M-V at 25 °C settles it for all methods. Every method's barrier is along the path that is lowest by ωB97M-V, which needn't be its own lowest. Rates are Eyring's, with no tunnelling or recrossing. The continuum is that of pure water at 25 °C at every temperature, which is a rough stand-in for a hot or concentrated bath, and its own entropy is counted in the energy. Bringing molecules together costs a gas's entropy here, so a barrier from the separate reactants probably grows too fast with temperature, by roughly 15 kJ/mol in 100 K, and these rates give no reliable activation energy."}, "known_errors": "These calculations missed their check against measurements, in every method. On 31 measured rates of molecules in water, ωB97M-V's barriers are 13 kJ/mol (17%) off on average, which is over a hundredfold in rate. It orders 49 of 53 clearly different pairs of molecules' rates rightly, but its differences are about as far off as the measured ones are large. Against 19 etch rates of Si, Ge and their compounds, each taken as one site's barrier, it's 27 kJ/mol (30%) off, and orders only 16 of 21 clear pairs rightly, so it doesn't predict selectivities. Its 22 activation energies are 30 kJ/mol (51%) too low on average. No molecule tested an oxidation, fluoride's attack on Si, or any bond of Si or Ge but Si–O, and nothing tested HfO₂, ZrO₂, a low-k film or any III–V compound but AlN. For Si–O bonds, ωB97M-V's barriers are 13 kJ/mol (19%) too high on average for four methylsiloxanes with H₃O⁺ and OH⁻, but 30 (30%) too low against six etch rates of silica. In our own tests, three new searches in place of the one, with an earlier and less thorough way of following them up, moved 102 barriers by 4 kJ/mol (6%) on average, 13 of them by over 10, and by at most 26. Converging and vibrating the structures again in a triple-zeta basis on every atom moved 21 smaller cases' barriers by 1.2 kJ/mol (1.4%) on average, and by at most 4. The forces leave out the grid's response. Adding it, on a finer grid, moved 34 structures' free energies by 0.3 kJ/mol on average (0.4% of a typical barrier), and by at most 3.", "separate_reactants": {"about": "The zero of every level is the cluster alone at 1 mol/L, and the etchant together with its waters at 1 mol/L, each in the continuum. That leaves out the coming together of HF and H₃O⁺ from a dilute bath, whose free energy is +21 kJ/mol by ωB97M-V at 1 mol/L, from three waters round each.", "cluster": {"centre": "Si2", "centre's_charge": 2.02, "centre's_neighbours": [{"atoms": "Si2–O3", "group": "O(Si), which leaves", "length_ang": 1.616, "bond_order": 0.73, "charge": -1.01, "hydrogen_bonds_accepted": 0}, {"atoms": "Si2–F1", "group": "F", "length_ang": 1.585, "bond_order": 0.67, "charge": -0.56, "hydrogen_bonds_accepted": 0, "angle_from_the_leaving_atom": 108}, {"atoms": "Si2–O15", "group": "O(Si)", "length_ang": 1.625, "bond_order": 0.73, "charge": -1.01, "hydrogen_bonds_accepted": 0, "angle_from_the_leaving_atom": 111}, {"atoms": "Si2–O16", "group": "O(Si)", "length_ang": 1.625, "bond_order": 0.73, "charge": -1.01, "hydrogen_bonds_accepted": 0, "angle_from_the_leaving_atom": 111}], "highest_filled_eV": -12.079, "lowest_empty_eV": 0.802}, "etchant_with_its_waters": {"molecules": "HF + H₃O⁺ + 3 H₂O", "highest_filled_eV": -12.274, "imaginary_modes_counted_as_real_per_cm": ["30i"]}}, "mechanism": "associative: the centre takes a new group, and the bond breaks afterwards", "lowest_path_found": [{"point": "the reactants' complex", "molecules": "Si₆H₅O₉F + HF + H₃O⁺ + 3 H₂O", "free_energy_at_25_C_kJ_per_mol": {"ωB97M-V": 39.8, "PBE0-D3(BJ)": 33.2, "r²SCAN-D4": 37.1, "LC-ωPBE-D3(BJ)": 37.3, "ωB97M-V in C-PCM": 42.5}, "energy_without_thermal_terms_by_ωB97M-V_kJ_per_mol": -22.6, "centre": "Si2", "centre's_charge": 2.02, "centre's_neighbours": [{"atoms": "Si2–O16", "group": "O(Si), which leaves", "length_ang": 1.612, "bond_order": 0.74, "charge": -1.0, "hydrogen_bonds_accepted": 0}, {"atoms": "Si2–F1", "group": "F", "length_ang": 1.582, "bond_order": 0.68, "charge": -0.55, "hydrogen_bonds_accepted": 0, "angle_from_the_leaving_atom": 109}, {"atoms": "Si2–O3", "group": "O(Si)", "length_ang": 1.637, "bond_order": 0.7, "charge": -1.0, "hydrogen_bonds_accepted": 1, "angle_from_the_leaving_atom": 110}, {"atoms": "Si2–O12", "group": "O(Si)", "length_ang": 1.619, "bond_order": 0.74, "charge": -1.01, "hydrogen_bonds_accepted": 0, "angle_from_the_leaving_atom": 111}]}, {"point": "saddle 1", "what": "Between the two ends of its descents, Si2–F17 forms and H29 moves from F17 to O19.", "unstable_mode_per_cm": "174i", "that_mode_mostly_changes": ["Si2–F17", "F17–H29"], "free_energy_at_25_C_kJ_per_mol": {"ωB97M-V": 58.1, "PBE0-D3(BJ)": 59.4, "r²SCAN-D4": 55.2, "LC-ωPBE-D3(BJ)": 60.2, "ωB97M-V in C-PCM": 72.2}, "energy_without_thermal_terms_by_ωB97M-V_kJ_per_mol": -11.3, "centre": "Si2", "centre's_charge": 1.97, "centre's_neighbours": [{"atoms": "Si2–O16", "group": "O(Si), which leaves", "length_ang": 1.631, "bond_order": 0.7, "charge": -1.0, "hydrogen_bonds_accepted": 0}, {"atoms": "Si2–F1", "group": "F", "length_ang": 1.596, "bond_order": 0.66, "charge": -0.56, "hydrogen_bonds_accepted": 0, "angle_from_the_leaving_atom": 115}, {"atoms": "Si2–O3", "group": "O(Si)", "length_ang": 1.634, "bond_order": 0.71, "charge": -1.01, "hydrogen_bonds_accepted": 0, "angle_from_the_leaving_atom": 116}, {"atoms": "Si2–O12", "group": "O(Si)", "length_ang": 1.668, "bond_order": 0.66, "charge": -1.02, "hydrogen_bonds_accepted": 0, "angle_from_the_leaving_atom": 102}, {"atoms": "Si2–F17", "group": "F", "length_ang": 2.245, "bond_order": 0.19, "charge": -0.57, "hydrogen_bonds_accepted": 2, "angle_from_the_leaving_atom": 81}], "other_changing_bonds": [{"atoms": "F17–H29", "length_ang": 1.254, "bond_order": 0.31}, {"atoms": "O19–H29", "length_ang": 1.112, "bond_order": 0.52}]}, {"point": "intermediate 1", "what": "an adduct", "molecules": "Si₆H₅O₉F₂⁻ + 2 H₃O⁺ + 2 H₂O", "free_energy_at_25_C_kJ_per_mol": {"ωB97M-V": 49.2, "PBE0-D3(BJ)": 50.0, "r²SCAN-D4": 46.4, "LC-ωPBE-D3(BJ)": 48.4, "ωB97M-V in C-PCM": 65.8}, "energy_without_thermal_terms_by_ωB97M-V_kJ_per_mol": -21.6, "centre": "Si2", "centre's_charge": 1.96, "centre's_neighbours": [{"atoms": "Si2–O16", "group": "O(Si), which leaves", "length_ang": 1.658, "bond_order": 0.66, "charge": -1.0, "hydrogen_bonds_accepted": 0}, {"atoms": "Si2–F1", "group": "F", "length_ang": 1.628, "bond_order": 0.61, "charge": -0.59, "hydrogen_bonds_accepted": 0, "angle_from_the_leaving_atom": 118}, {"atoms": "Si2–O3", "group": "O(Si)", "length_ang": 1.657, "bond_order": 0.68, "charge": -1.01, "hydrogen_bonds_accepted": 0, "angle_from_the_leaving_atom": 117}, {"atoms": "Si2–O12", "group": "O(Si)", "length_ang": 1.789, "bond_order": 0.51, "charge": -0.99, "hydrogen_bonds_accepted": 1, "angle_from_the_leaving_atom": 93}, {"atoms": "Si2–F17", "group": "F", "length_ang": 1.741, "bond_order": 0.47, "charge": -0.59, "hydrogen_bonds_accepted": 1, "angle_from_the_leaving_atom": 91}]}, {"point": "saddle 2", "what": "Between the two ends of its descents, Si2–O16 breaks and H33 moves from O20 to O16.", "unstable_mode_per_cm": "95i", "that_mode_mostly_changes": ["Si2–O16"], "free_energy_at_25_C_kJ_per_mol": {"ωB97M-V": 63.3, "PBE0-D3(BJ)": 68.9, "r²SCAN-D4": 66.3, "LC-ωPBE-D3(BJ)": 69.2, "ωB97M-V in C-PCM": 68.1}, "energy_without_thermal_terms_by_ωB97M-V_kJ_per_mol": -6.6, "centre": "Si2", "centre's_charge": 2.01, "centre's_neighbours": [{"atoms": "Si2–O16", "group": "OH(Si), which leaves", "length_ang": 2.156, "bond_order": 0.27, "charge": -0.87, "hydrogen_bonds_accepted": 0}, {"atoms": "Si2–F1", "group": "F", "length_ang": 1.644, "bond_order": 0.58, "charge": -0.6, "hydrogen_bonds_accepted": 0, "angle_from_the_leaving_atom": 172}, {"atoms": "Si2–O3", "group": "O(Si)", "length_ang": 1.655, "bond_order": 0.66, "charge": -1.0, "hydrogen_bonds_accepted": 1, "angle_from_the_leaving_atom": 86}, {"atoms": "Si2–O12", "group": "O(Si)", "length_ang": 1.632, "bond_order": 0.71, "charge": -1.01, "hydrogen_bonds_accepted": 0, "angle_from_the_leaving_atom": 86}, {"atoms": "Si2–F17", "group": "F", "length_ang": 1.596, "bond_order": 0.66, "charge": -0.56, "hydrogen_bonds_accepted": 0, "angle_from_the_leaving_atom": 78}], "other_changing_bonds": [{"atoms": "O16–H33", "length_ang": 1.04, "bond_order": 0.62}, {"atoms": "O20–H33", "length_ang": 1.498, "bond_order": 0.2}]}, {"point": "the products' complex", "molecules": "Si₆H₆O₉F₂ + H₃O⁺ + 3 H₂O", "free_energy_at_25_C_kJ_per_mol": {"ωB97M-V": 19.8, "PBE0-D3(BJ)": 21.2, "r²SCAN-D4": 19.6, "LC-ωPBE-D3(BJ)": 27.9, "ωB97M-V in C-PCM": 21.6}, "energy_without_thermal_terms_by_ωB97M-V_kJ_per_mol": -41.2, "centre": "Si2", "centre's_charge": 2.08, "centre's_neighbours": [{"atoms": "Si2–O16", "group": "OH(Si), which leaves", "length_ang": 3.994, "bond_order": 0, "charge": -0.88, "hydrogen_bonds_accepted": 1}, {"atoms": "Si2–F1", "group": "F", "length_ang": 1.581, "bond_order": 0.67, "charge": -0.56, "hydrogen_bonds_accepted": 0}, {"atoms": "Si2–O3", "group": "O(Si)", "length_ang": 1.611, "bond_order": 0.76, "charge": -1.01, "hydrogen_bonds_accepted": 0}, {"atoms": "Si2–O12", "group": "O(Si)", "length_ang": 1.623, "bond_order": 0.73, "charge": -1.01, "hydrogen_bonds_accepted": 1}, {"atoms": "Si2–F17", "group": "F", "length_ang": 1.587, "bond_order": 0.66, "charge": -0.56, "hydrogen_bonds_accepted": 0}]}], "barrier": {"at_25_C_kJ_per_mol": {"ωB97M-V": 63.3, "PBE0-D3(BJ)": 68.9, "r²SCAN-D4": 66.3, "LC-ωPBE-D3(BJ)": 69.2, "ωB97M-V in C-PCM": 72.2}, "range_over_the_methods_kJ_per_mol": 8.9, "that_range_as_percent_of_ωB97M-V's_barrier": 14, "by_ωB97M-V_it_runs": "from the separate reactants to saddle 2", "its_parts_by_ωB97M-V_kJ_per_mol": {"energy_in_a_vacuum": -37.2, "the_continuum": 30.5, "zero_point_energy": 13.5, "thermal_enthalpy": 1.3, "minus_T_times_entropy": 55.1}, "the_same_rise_by_the_structures'_B3LYP-D4_kJ_per_mol": 62.9}, "rates": [{"celsius": 25, "barrier_by_ωB97M-V_kJ_per_mol": 63.3, "log10_of_the_rate_per_second_with_1_mol_per_L_of_etchant_with_its_parts_together": {"ωB97M-V": 1.7, "PBE0-D3(BJ)": 0.7, "r²SCAN-D4": 1.2, "LC-ωPBE-D3(BJ)": 0.7, "ωB97M-V in C-PCM": 0.1}}, {"celsius": 80, "barrier_by_ωB97M-V_kJ_per_mol": 73.9, "log10_of_the_rate_per_second_with_1_mol_per_L_of_etchant_with_its_parts_together": {"ωB97M-V": 1.9, "PBE0-D3(BJ)": 1.1, "r²SCAN-D4": 1.5, "LC-ωPBE-D3(BJ)": 1.1, "ωB97M-V in C-PCM": 0.5}}], "another_path": {"mechanism": "associative: the centre takes a new group, and the bond breaks afterwards", "points": ["the reactants' complex", "saddle 1", "intermediate 1", {"point": "saddle 3", "what": "Between the two ends of its descents, H33 moves from O20 to O16.", "unstable_mode_per_cm": "185i", "that_mode_mostly_changes": ["O20–H33", "O16–H33"], "free_energy_at_25_C_kJ_per_mol": {"ωB97M-V": 63.6, "PBE0-D3(BJ)": 67.0, "r²SCAN-D4": 63.1, "LC-ωPBE-D3(BJ)": 66.0, "ωB97M-V in C-PCM": 72.2}, "energy_without_thermal_terms_by_ωB97M-V_kJ_per_mol": -3.9, "centre": "Si2", "centre's_charge": 1.98, "centre's_neighbours": [{"atoms": "Si2–O16", "group": "OH(Si), which leaves", "length_ang": 1.936, "bond_order": 0.39, "charge": -0.88, "hydrogen_bonds_accepted": 0}, {"atoms": "Si2–F1", "group": "F", "length_ang": 1.671, "bond_order": 0.55, "charge": -0.62, "hydrogen_bonds_accepted": 0, "angle_from_the_leaving_atom": 173}, {"atoms": "Si2–O3", "group": "O(Si)", "length_ang": 1.674, "bond_order": 0.63, "charge": -1.0, "hydrogen_bonds_accepted": 1, "angle_from_the_leaving_atom": 89}, {"atoms": "Si2–O12", "group": "O(Si)", "length_ang": 1.646, "bond_order": 0.69, "charge": -1.02, "hydrogen_bonds_accepted": 0, "angle_from_the_leaving_atom": 90}, {"atoms": "Si2–F17", "group": "F", "length_ang": 1.613, "bond_order": 0.64, "charge": -0.57, "hydrogen_bonds_accepted": 0, "angle_from_the_leaving_atom": 83}], "other_changing_bonds": [{"atoms": "O16–H33", "length_ang": 1.125, "bond_order": 0.5}, {"atoms": "O20–H33", "length_ang": 1.322, "bond_order": 0.32}]}, {"point": "intermediate 2", "what": "an adduct", "molecules": "Si₆H₆O₉F₂ + H₃O⁺ + 3 H₂O", "free_energy_at_25_C_kJ_per_mol": {"ωB97M-V": 62.9, "PBE0-D3(BJ)": 67.4, "r²SCAN-D4": 64.4, "LC-ωPBE-D3(BJ)": 66.5, "ωB97M-V in C-PCM": 69.7}, "energy_without_thermal_terms_by_ωB97M-V_kJ_per_mol": -5.4, "centre": "Si2", "centre's_charge": 1.99, "centre's_neighbours": [{"atoms": "Si2–O16", "group": "OH(Si), which leaves", "length_ang": 1.989, "bond_order": 0.35, "charge": -0.86, "hydrogen_bonds_accepted": 0}, {"atoms": "Si2–F1", "group": "F", "length_ang": 1.663, "bond_order": 0.56, "charge": -0.61, "hydrogen_bonds_accepted": 0, "angle_from_the_leaving_atom": 173}, {"atoms": "Si2–O3", "group": "O(Si)", "length_ang": 1.668, "bond_order": 0.64, "charge": -1.0, "hydrogen_bonds_accepted": 1, "angle_from_the_leaving_atom": 88}, {"atoms": "Si2–O12", "group": "O(Si)", "length_ang": 1.642, "bond_order": 0.69, "charge": -1.01, "hydrogen_bonds_accepted": 0, "angle_from_the_leaving_atom": 89}, {"atoms": "Si2–F17", "group": "F", "length_ang": 1.608, "bond_order": 0.65, "charge": -0.56, "hydrogen_bonds_accepted": 0, "angle_from_the_leaving_atom": 82}]}, {"point": "saddle 4", "what": "Between the two ends of its descents, Si2–O16 breaks.", "unstable_mode_per_cm": "86i", "that_mode_mostly_changes": ["Si2–O16"], "free_energy_at_25_C_kJ_per_mol": {"ωB97M-V": 61.8, "PBE0-D3(BJ)": 67.3, "r²SCAN-D4": 64.8, "LC-ωPBE-D3(BJ)": 67.4, "ωB97M-V in C-PCM": 66.7}, "energy_without_thermal_terms_by_ωB97M-V_kJ_per_mol": -5.4, "note": "By ωB97M-V, with the thermal terms, it lies under a neighbouring minimum, and so is no barrier from that side.", "centre": "Si2", "centre's_charge": 2.0, "centre's_neighbours": [{"atoms": "Si2–O16", "group": "OH(Si), which leaves", "length_ang": 2.14, "bond_order": 0.27, "charge": -0.86, "hydrogen_bonds_accepted": 0}, {"atoms": "Si2–F1", "group": "F", "length_ang": 1.597, "bond_order": 0.66, "charge": -0.56, "hydrogen_bonds_accepted": 0, "angle_from_the_leaving_atom": 79}, {"atoms": "Si2–O3", "group": "O(Si)", "length_ang": 1.633, "bond_order": 0.71, "charge": -1.01, "hydrogen_bonds_accepted": 0, "angle_from_the_leaving_atom": 87}, {"atoms": "Si2–O12", "group": "O(Si)", "length_ang": 1.656, "bond_order": 0.66, "charge": -1.0, "hydrogen_bonds_accepted": 1, "angle_from_the_leaving_atom": 86}, {"atoms": "Si2–F17", "group": "F", "length_ang": 1.645, "bond_order": 0.58, "charge": -0.6, "hydrogen_bonds_accepted": 0, "angle_from_the_leaving_atom": 173}], "other_imaginary_modes_counted_as_real_per_cm": ["7i"]}, "the products' complex"], "barrier_at_25_C_kJ_per_mol": {"ωB97M-V": 63.6, "PBE0-D3(BJ)": 67.4, "r²SCAN-D4": 64.8, "LC-ωPBE-D3(BJ)": 67.4, "ωB97M-V in C-PCM": 72.2}}, "net_reaction": {"about": "That bond's reaction with the neutral reagent, between separate molecules in the continuum with no explicit water, each at 1 mol/L but for water, which is pure. Against eight measured equilibria, ωB97M-V's net reactions are 28 kJ/mol (109%) too favourable for the four in which HF replaces a borate's OH, and 6 (47%) off on average for the rest. Against the NBS tables (Wagman et al., J. Phys. Chem. Ref. Data 11, Suppl. 2, 1982), ωB97M-V in SMD hydrates a lone HF 14 kJ/mol (43%) too weakly, and a water 4 kJ/mol (16%) too strongly, which by itself makes the side with HF too high.", "smiles": "F + F[Si]12O[SiH]3O[SiH]4O[SiH](O3)O[SiH](O[SiH](O4)O1)O2 >> O[SiH]1O[SiH]2O[SiH](O1)O[SiH]1O[SiH](O2)O[Si](F)(F)O1", "free_energy_at_25_C_kJ_per_mol": {"ωB97M-V": -12.4, "PBE0-D3(BJ)": -12.5, "r²SCAN-D4": -17.9, "LC-ωPBE-D3(BJ)": -7.9, "CCSD(T)": -13.9, "ωB97M-V in C-PCM": -9.3}, "energy_without_thermal_terms_by_ωB97M-V_kJ_per_mol": -41.8}, "other_saddles_or_held_points": {"about": "These are the structures' own B3LYP-D4 energies, with no thermal terms, above the reactants' complex. None is on the paths above.", "list": [{"between": ["the products' complex", "an adduct"], "is_a_saddle": true, "energy_kJ_per_mol": 33.7, "changing_bonds_ang": ["Si–O 2.42"]}, {"between": ["an adduct", "an adduct"], "is_a_saddle": true, "energy_kJ_per_mol": 36.8, "changing_bonds_ang": ["O–H 1.19", "O–H 1.23"]}, {"between": ["intermediate 1", "an adduct"], "is_a_saddle": true, "energy_kJ_per_mol": 44.3, "changing_bonds_ang": ["Si–O 3.04"]}]}, "starts_in_the_search": 11201, "series": ["SiF with three bridges to a siloxane cage, in which what changes is the cage", "SiF–O at a corner of the prism Si₆O₉, on the edge between its two triangles, whose other corners bear H with each etchant"], "structures_ang": {"the separate cluster": ["F -3.534 -0.236 1.467", "Si -2.074 -0.134 0.859", "O -1.112 -1.133 1.688", "Si 0.473 -1.565 1.645", "O 0.804 -2.134 0.140", "Si 1.391 -1.396 -1.209", "O 2.193 -0.066 -0.668", "Si 2.043 0.819 0.710", "O 1.376 -0.203 1.815", "O 0.990 2.040 0.434", "Si -0.552 2.251 -0.058", "O -0.742 1.543 -1.529", "Si -1.203 0.032 -1.981", "O 0.125 -0.905 -2.122", "O -2.101 -0.536 -0.715", "O -1.536 1.396 0.958", "H 0.743 -2.547 2.686", "H 2.254 -2.279 -1.983", "H 3.322 1.352 1.161", "H -0.896 3.666 -0.075", "H -1.964 0.034 -3.223"], "the reactants' complex": ["F -3.318 -0.546 0.312", "Si -1.846 -1.096 0.128", "O -1.198 -0.429 -1.219", "Si -0.067 -1.073 -2.262", "O 1.409 -0.683 -1.692", "Si 2.356 -0.914 -0.381", "O 2.442 -2.521 -0.065", "Si 1.542 -3.516 0.886", "O 0.354 -4.170 -0.028", "Si -0.874 -3.680 -0.984", "O -0.274 -2.695 -2.156", "O -1.860 -2.701 -0.088", "O 0.853 -2.524 2.005", "Si 0.534 -0.917 2.011", "O 1.586 -0.247 0.925", "O -0.982 -0.693 1.428", "F -2.708 2.954 0.680", "O 1.346 2.585 0.907", "O -0.970 2.656 2.255", "O 0.569 3.028 -1.645", "O -1.788 2.282 -1.593", "H -0.258 -0.561 -3.611", "H 3.666 -0.313 -0.590", "H 2.342 -4.566 1.501", "H -1.595 -4.821 -1.530", "H 0.658 -0.317 3.331", "H -2.179 2.575 -0.707", "H 2.078 3.113 1.265", "H -1.917 2.832 1.408", "H 1.627 1.650 0.974", "H -0.957 3.377 2.905", "H -0.087 2.679 1.789", "H 0.933 2.878 -0.733", "H 1.087 2.459 -2.237", "H -0.761 2.618 -1.630", "H -1.741 1.299 -1.558"], "saddle 1": ["F -2.862 -1.940 -0.528", "Si -1.349 -1.548 -0.206", "O -0.236 -1.637 -1.399", "Si 1.280 -2.259 -1.476", "O 2.327 -1.119 -0.942", "Si 2.653 -0.248 0.397", "O 2.858 -1.258 1.670", "Si 1.804 -1.867 2.779", "O 1.222 -3.285 2.221", "Si 0.390 -3.800 0.903", "O 1.317 -3.527 -0.434", "O -0.935 -2.873 0.721", "O 0.577 -0.771 2.837", "Si 0.020 0.329 1.759", "O 1.309 0.658 0.759", "O -1.160 -0.319 0.850", "F -2.026 0.144 -1.517", "O -1.365 3.745 0.187", "O -3.139 1.870 -0.342", "O -0.165 1.395 -2.864", "O 0.752 2.715 -0.986", "H 1.628 -2.656 -2.835", "H 3.812 0.608 0.175", "H 2.431 -2.051 4.081", "H 0.078 -5.217 1.056", "H -0.456 1.543 2.410", "H -0.036 3.184 -0.564", "H -1.628 4.633 -0.109", "H -2.624 1.062 -0.907", "H -2.488 2.615 -0.143", "H -3.854 2.244 -0.887", "H -1.215 3.823 1.146", "H 0.496 0.792 -3.241", "H -0.847 0.822 -2.423", "H 0.382 2.149 -1.827", "H 1.049 2.044 -0.320"], "intermediate 1": ["F -2.467 1.062 -1.953", "Si -0.995 0.667 -1.380", "O 0.120 -0.247 -2.195", "Si 0.896 -1.669 -2.053", "O 2.176 -1.479 -1.043", "Si 2.492 -1.047 0.495", "O 1.638 -2.001 1.521", "Si 0.144 -1.847 2.185", "O -0.950 -2.540 1.196", "Si -1.426 -2.326 -0.365", "O -0.166 -2.707 -1.348", "O -1.757 -0.745 -0.589", "O -0.147 -0.219 2.233", "Si 0.450 1.024 1.318", "O 1.906 0.482 0.738", "O -0.523 1.325 0.068", "F -0.405 2.069 -2.226", "O -2.797 0.448 3.100", "O -3.778 -0.013 0.865", "O 3.373 2.327 -0.825", "O 2.041 2.303 -2.904", "H 1.365 -2.169 -3.340", "H 3.925 -1.109 0.754", "H 0.075 -2.436 3.517", "H -2.575 -3.191 -0.618", "H 0.625 2.218 2.138", "H 1.070 2.184 -2.662", "H -3.146 -0.139 3.790", "H -2.998 -0.268 0.255", "H -3.387 0.195 1.837", "H -4.193 0.794 0.510", "H -1.849 0.218 3.006", "H 3.426 3.216 -0.436", "H 2.907 1.769 -0.165", "H 2.622 2.319 -1.994", "H 2.310 1.528 -3.429"], "saddle 2": ["F -1.551 3.131 -0.555", "Si -0.747 1.914 0.202", "O -0.777 0.824 -1.044", "Si -2.117 -0.021 -1.553", "O -1.766 -1.608 -1.427", "Si -1.280 -2.644 -0.260", "O -2.383 -2.640 0.954", "Si -2.502 -1.752 2.334", "O -3.452 -0.452 2.048", "Si -3.338 0.858 1.083", "O -3.301 0.366 -0.489", "O -1.864 1.550 1.335", "O -0.979 -1.206 2.628", "Si 0.366 -1.066 1.710", "O 0.110 -2.039 0.398", "O 0.530 0.495 1.204", "F 0.548 2.801 0.492", "O 2.361 -1.876 -1.366", "O 3.219 2.148 -1.405", "O 2.980 1.141 1.156", "O 1.600 0.333 -2.300", "H -2.482 0.308 -2.925", "H -1.078 -3.973 -0.820", "H -3.036 -2.535 3.441", "H -4.451 1.765 1.334", "H 1.573 -1.474 2.423", "H 2.875 3.051 -1.510", "H 1.640 -2.126 -0.754", "H 3.162 1.570 0.288", "H 2.405 -2.588 -2.025", "H 0.722 0.510 -1.873", "H 3.221 1.796 1.830", "H 1.518 0.821 1.193", "H 4.094 2.152 -1.827", "H 2.244 1.057 -1.982", "H 1.934 -0.592 -1.940"], "the products' complex": ["F 0.614 1.498 -1.454", "Si -0.927 1.304 -1.748", "O -1.205 -0.065 -2.552", "Si -2.339 -1.260 -2.347", "O -1.593 -2.617 -1.865", "Si -1.100 -3.442 -0.543", "O -2.069 -3.034 0.721", "Si -1.888 -1.921 1.918", "O -2.576 -0.520 1.428", "Si -3.049 0.318 0.124", "O -3.301 -0.696 -1.140", "O -1.781 1.289 -0.368", "O -0.274 -1.701 2.092", "Si 1.008 -2.076 1.131", "O 0.409 -2.955 -0.127", "O 1.620 -0.662 0.618", "F -1.344 2.560 -2.625", "O 3.359 2.601 -0.250", "O -0.499 2.822 1.747", "O 3.433 -0.079 -1.133", "O 1.791 1.714 1.636", "H -3.082 -1.485 -3.580", "H -1.149 -4.874 -0.821", "H -2.507 -2.359 3.163", "H -4.221 1.129 0.423", "H 1.986 -2.879 1.866", "H -0.485 3.774 1.555", "H 4.172 3.044 0.043", "H 3.543 0.871 -0.905", "H 2.948 3.208 -0.888", "H 1.645 0.763 1.315", "H 4.303 -0.482 -0.988", "H 2.343 -0.553 -0.084", "H -1.044 2.423 1.042", "H 2.380 2.148 0.935", "H 0.876 2.193 1.661"], "saddle 3": ["F -1.114 3.264 -0.297", "Si -0.324 1.935 0.337", "O -0.805 0.914 -0.900", "Si -2.346 0.357 -1.149", "O -2.281 -1.274 -1.055", "Si -1.711 -2.363 0.021", "O -2.541 -2.222 1.429", "Si -2.280 -1.314 2.777", "O -3.088 0.099 2.630", "Si -2.908 1.393 1.644", "O -3.242 0.930 0.098", "O -1.315 1.786 1.643", "O -0.668 -0.979 2.761", "Si 0.477 -1.016 1.598", "O -0.152 -1.939 0.384", "O 0.790 0.510 1.029", "F 1.073 2.740 0.318", "O 3.213 1.608 -1.934", "O 1.194 0.080 -2.535", "O 3.179 0.924 0.699", "O 1.762 -2.239 -1.732", "H -2.888 0.760 -2.441", "H -1.786 -3.709 -0.530", "H -2.688 -2.011 3.989", "H -3.786 2.473 2.077", "H 1.740 -1.572 2.072", "H 1.987 0.686 -2.338", "H 4.015 1.438 -2.457", "H 3.711 0.125 0.845", "H 3.021 2.554 -2.052", "H 1.440 -0.892 -2.236", "H 3.300 1.168 -0.256", "H 1.889 0.704 0.886", "H 0.440 0.382 -1.960", "H 1.136 -2.366 -0.991", "H 1.555 -2.938 -2.373"], "intermediate 2": ["F -1.119 3.294 -0.301", "Si -0.347 1.963 0.329", "O -0.809 0.930 -0.897", "Si -2.345 0.357 -1.149", "O -2.266 -1.272 -1.054", "Si -1.710 -2.366 0.025", "O -2.547 -2.219 1.428", "Si -2.289 -1.316 2.779", "O -3.089 0.102 2.631", "Si -2.917 1.393 1.642", "O -3.245 0.927 0.097", "O -1.325 1.799 1.637", "O -0.675 -0.987 2.771", "Si 0.476 -1.035 1.617", "O -0.151 -1.951 0.397", "O 0.786 0.495 1.049", "F 1.066 2.731 0.324", "O 3.215 1.620 -1.965", "O 1.199 0.088 -2.532", "O 3.220 0.895 0.689", "O 1.775 -2.226 -1.718", "H -2.886 0.756 -2.442", "H -1.789 -3.711 -0.528", "H -2.705 -2.014 3.988", "H -3.799 2.471 2.073", "H 1.736 -1.593 2.095", "H 1.992 0.699 -2.343", "H 4.005 1.459 -2.507", "H 3.747 0.089 0.814", "H 3.016 2.566 -2.070", "H 1.448 -0.881 -2.226", "H 3.331 1.146 -0.260", "H 1.832 0.679 0.901", "H 0.447 0.392 -1.958", "H 1.150 -2.356 -0.976", "H 1.571 -2.927 -2.358"], "saddle 4": ["F 1.891 1.635 -1.494", "Si 0.424 1.057 -1.750", "O 0.105 -0.165 -2.783", "Si -1.380 -0.654 -3.305", "O -1.520 -2.251 -2.998", "Si -1.284 -3.195 -1.684", "O -2.367 -2.769 -0.521", "Si -2.270 -1.725 0.741", "O -2.794 -0.253 0.258", "Si -2.380 0.852 -0.867", "O -2.445 0.170 -2.356", "O -0.777 1.223 -0.622", "O -0.659 -1.593 1.088", "Si 0.686 -1.862 0.167", "O 0.190 -2.823 -1.058", "O 1.235 -0.429 -0.440", "F -0.020 2.312 -2.717", "O -0.015 2.091 1.852", "O 2.432 2.894 1.559", "O 3.334 0.416 0.716", "O -0.094 0.069 3.354", "H -1.609 -0.393 -4.720", "H -1.397 -4.602 -2.044", "H -3.035 -2.178 1.895", "H -3.239 2.025 -0.763", "H 1.743 -2.474 0.968", "H 2.532 3.561 0.859", "H 0.941 2.432 1.748", "H 3.111 1.305 1.082", "H -0.315 1.772 0.962", "H -0.256 -0.667 2.730", "H 3.580 -0.127 1.481", "H 2.100 -0.079 0.020", "H 2.813 3.298 2.357", "H 0.748 -0.139 3.791", "H -0.010 1.265 2.494"]}, "run_times": ["search by a learned potential (OrbMol-v2) plus a model of solvation (36 atoms): 818 s on 32 vCPUs (Intel Xeon).", "convergence of saddles, with the descents to their ends, by B3LYP-D4 in C-PCM water, in PySCF, 7 runs (36 atoms): 1,020 to 4,389 s each on 32 vCPUs (AMD EPYC, Intel Xeon).", "relaxation of the lowest candidates by B3LYP-D4 in C-PCM water, in PySCF, 5 runs (36 atoms): 108 to 1,567 s each on 32 vCPUs (AMD EPYC, Intel Xeon).", "vibrations by B3LYP-D4 in C-PCM water, in PySCF, 20 runs (21 to 36 atoms): 636 to 2,171 s each on 32 vCPUs (AMD EPYC, Intel Xeon).", "def2-TZVPD single points in PySCF, in four functionals in SMD water, and in ωB97M-V also in C-PCM and a vacuum, 13 runs (36 atoms): 1,100 to 1,658 s each on 16 vCPUs (AMD EPYC, Intel Xeon).", "search by a learned potential (OrbMol-v2) plus a model of solvation, 3 runs (15 to 23 atoms): 199 to 406 s each on 16 vCPUs (AMD EPYC).", "relaxation of the lowest candidates by B3LYP-D4 in C-PCM water, in PySCF, 2 runs (21 to 23 atoms): 70 to 618 s each on 16 vCPUs (AMD EPYC).", "relaxation of the lowest candidates by B3LYP-D4 in C-PCM water, in PySCF, 2 runs (2 to 15 atoms): 12 to 165 s each on 4 vCPUs (AMD EPYC, Intel Xeon).", "vibrations by B3LYP-D4 in C-PCM water, in PySCF, 2 runs (2 to 15 atoms): 7 to 311 s each on 4 vCPUs (AMD EPYC).", "search by a learned potential (OrbMol-v2) plus a model of solvation (2 atoms): 11 s on 4 vCPUs (AMD EPYC).", "def2-TZVPD single points in PySCF, in four functionals in SMD water, and in ωB97M-V also in C-PCM and a vacuum, 2 runs (21 to 23 atoms): 558 to 632 s each on 8 vCPUs (AMD EPYC).", "def2-TZVPD single points in PySCF, in four functionals in SMD water, and in ωB97M-V also in C-PCM and a vacuum, 2 runs (2 to 15 atoms): 11 to 170 s each on 4 vCPUs (AMD EPYC)."]}